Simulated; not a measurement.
{"formula": "Nb3GaC", "space_group": "Cmcm", "property": "dilute substitutional solute", "of": {"solute": "O", "on_the_site_of": "C"}, "method": {"name": "r²SCAN supercell, relaxed in a fixed cell and corrected for its strain", "program": "dft", "known_error": "In pure non-magnetic metals, plain r²SCAN missed 22 measured heats of solution by 0.13 eV on average and up to 0.5, 32 changes of volume by 0.6 Å³ and up to 3.8, with transition metals' the worst, and 18 bindings with a vacancy by 0.07 eV and up to 0.2, and all three heats at saturation were 0.3 to 0.7 eV too high; no compound was checked."}, "notes": ["One atom of O took the place of one of C in a supercell of 60 atoms that repeats every 9.9 Å, and the atoms were relaxed in the fixed cell."], "structure": {"cell": {"a": 3.293, "b": 10.716, "c": 8.425}, "sites": [["Nb", "4c", 0, 0.0502, 0.25], ["Nb", "8f", 0, 0.3684, 0.0515], ["Ga", "4c", 0, 0.7444, 0.25], ["C", "4a", 0, 0, 0]], "relaxed_in": "r²SCAN", "starting_structure": "a calculated one from the Open Quantum Materials Database"}, "values": {"replaces": "C", "heat_of_solution_from_its_element_eV": -3.83, "chemical_potential_of_the_replaced_atom_for_that_heat_from_its_element_eV": -1.79, "heat_of_solution_at_saturation_eV": 0.6, "change_of_volume_Å3_per_solute_atom": -1.7}, "ground_state": {"method": "r²SCAN", "program": "dft", "energy_above_hull_meV_per_atom": 0, "magnetic_order": "none"}, "notes_on_the_results": {"notes": ["Its heat of solution on C is −3.83 eV, counted from O₂ molecules, so dissolving it gives off heat. That is for the growth of the host that favours the solute most, with a chemical potential, counted from the element at 0 K, of −1.79 eV for C, in equilibrium with elemental Nb and solid Nb₃Ga₂ from the Materials Project. At saturation the heat on C is 0.60 eV, with chemical potentials, counted from the elements at 0 K, of −4.44 eV for O and −1.79 eV for C, in equilibrium with elemental Nb, solid Nb₃Ga₂ from the Materials Project and solid NbO from the Materials Project. The higher the heat at saturation, the less dissolves there. The other elements' sites weren't calculated, and may be cheaper.", "Relaxing moves the nearest atoms: 6 Nb by 0.02 Å outwards on average. The O stays on the site, and as nearest neighbours has 6 Nb at 2.18 to 2.24 Å. By the cell's stress and the host's bulk modulus, each atom of O would shrink the crystal by 1.7 Å³, or 12% of a mean atom's volume. This state has no moments, and no run started with one on the solute.", "No site between the atoms was calculated. The cell was relaxed again after the O had been pushed 0.3 Å off its place, so that no symmetry could hold it. That gained no more than 0.02 eV. A lower form may still have been missed. Zero-point motion and the entropy of vibrations are left out."]}, "run_times": {"this_property": ["Choice of a supercell: 2 s on 16 vCPUs (AMD EPYC).", "r²SCAN single point, 5 runs: from 14 s (10 atoms, 1,080 k-points) to 92 s (60 atoms, 180 k-points) on 16 vCPUs (Intel Xeon), summing to 3.5 min.", "r²SCAN relaxation in a fixed cell, 3 runs (60 atoms, 3×3×3 k-mesh): from 53 s (4 steps) to 1.9 min (5 steps) on 16 vCPUs (Intel Xeon), summing to 4.0 min.", "Together these used 2.0 vCPU-hours.", "Its runs, timed or not, include those on the perfect crystal, but not any shared ones behind its elements' energies and its competing phases."]}}